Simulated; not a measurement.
{"formula": "RbCd(NO2)3", "space_group": "R3", "property": "spin–orbit splittings at the band edges", "method": {"name": "r²SCAN with spin–orbit coupling", "program": "dft", "known_error": "In our tests on 11 semiconductors with no atom heavier than tellurium, r²SCAN's split-off energies were typically 5% under the measured ones (in Carrier and Wei, arXiv:cond-mat/0403409), while its gaps are usually too narrow, and its spin splittings have had only one test against measurement (Sakano et al., arXiv:1205.3005)."}, "notes": ["The bands, and so the gap, were made self-consistent with spin–orbit coupling, with no atom moved.", "Coordinates of k are in the reciprocal axes of the conventional cell.", "The remaining notes are on the crystal's structure and ground state.", "The gap in r²SCAN is typically 20 to 30% too narrow, by our tests."], "caution": "The crystal's structure or ground state is in some doubt; see the notes after the results.", "structure": {"cell": {"a": 7.627, "c": 9.189}, "sites": [["Rb", "3a", 0, 0, 0], ["Cd", "3a", 0, 0, 0.4649], ["N", "9b", 0.1719, 0.3877, 0.3082], ["O", "9b", 0.0032, 0.2339, 0.2833], ["O", "9b", 0.1091, 0.7329, 0.4137]], "relaxed_in": "r²SCAN", "starting_structure": "a measured one from the Crystallography Open Database"}, "values": {"r²SCAN_gap_without_the_coupling_eV": 2.73, "r²SCAN_gap_with_the_coupling_eV": 2.72, "valence_top_at": "Γ", "conduction_bottom_at": "near k = (0.26, 0.26, 0.67)", "valence_spin_splitting_meV": 0, "valence_spin_splitting_coefficient_α_eV_Å": 0.08, "conduction_spin_splitting_meV": 1}, "ground_state": {"method": "r²SCAN", "program": "dft", "energy_above_hull_meV_per_atom": 98, "magnetic_order": "none"}, "notes_on_the_results": {"notes": ["Without the coupling, neither edge is a threefold level that lies clear of the other bands, so no split-off energy is given.", "Spins at the valence edge: the band's two branches lie within 1 meV of each other. Near Γ they part by 2αk, with a linear coefficient α of 0.08 eV Å along [0 0 1] and next to nothing across it. The spins keep mostly to one axis, along [0 0 1]. Their component along it makes up 100% of their squared length, with each direction of k weighted by its splitting squared. Rashba's pattern makes up 0% of the spins' squared length, with the same weights.", "Spins at the conduction edge: the band's two branches lie 1.4 meV apart. The edge is a valley away from the k-points at which time reversal makes them meet, so it has no linear coefficient.", "The remaining notes are on the crystal's structure and ground state.", "Learned potentials relaxed some other structures of this formula and put them higher, and DFT didn't calculate them, so one may still be lower."]}, "run_times": {"this_property": ["r²SCAN+SOC single point with band energies (11 atoms, 54 k-points, with a search for the band edges over many further k-points): 24 s on 16 vCPUs (AMD EPYC)."]}}